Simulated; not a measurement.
{"formula": "SiC", "crystal": "3C-SiC", "space_group": "F-43m", "property": "how much a point defect lowers the lattice thermal conductivity", "of": {"defect": "Pt on C's site", "site": "4c (0.25, 0.25, 0.25)", "charge": 2, "unpaired_electrons": 0, "guest's_distance_from_that_site_in_r²SCAN_Å": 0.01, "masses_amu": {"Pt": 195.1, "C": 12.0}, "1e20_per_cm3_as_percent_of_the_atoms": 0.1}, "series": ["Defects on C's site in 3C-SiC, at a charge of +2, as scatterers of heat", "Pt on C's site in 3C-SiC, at each charge, as a scatterer of heat", "Pt on C's site in different crystals, at a charge of +2, as a scatterer of heat"], "method": {"programs": "VASP 6.6.1 for the forces, phono3py 4.13 for three-phonon scattering and the Boltzmann equation, FourPhonon 1.3 for four-phonon scattering, and our own scripts for the sum over the three lowest branches, isotope scattering (by Tamura's formula), relaxations, force constants and T-matrix", "steps": ["The defect's spin and starting structure were taken from a separate search of ours in VASP, among several structures. By that search's energies in r²SCAN, set against HSE06's band edges, this is its stable charge for Fermi levels from 0 to 1.89 eV above the valence-band top, in a gap of 2.23 eV.", "It was relaxed in r²SCAN in supercells of 64 and 216 sites, and from r²SCAN's structure in HSE06 and in PBEsol in 64, each at that method's own lattice constants, in a uniform background charge. Since one k-point can distort a defect in the small supercell, r²SCAN relaxed it there with 4 symmetric ones, and the force that one alone then leaves was taken out of the other two methods' relaxations. Its distances and stretching constants are given for the large supercell in r²SCAN, and for the small one in the other two.", "In each of those, force constants were calculated for the guest and its first neighbours, and for any far-moved or spin-bearing atoms and their neighbours, by moves of ±0.02 Å, with symmetry used for equivalent atoms. In r²SCAN's small supercell that was done for the nearest 17 atoms, out to about the second neighbours, and every method takes the outer ones' part from there. HSE06 and PBEsol take the change from the small supercell to the large one from r²SCAN. Further out, to about 8 Å, the change in the force constants comes from the defect's strain and the pure crystal's third-order constants.", "Each phonon's rate of scattering is the T-matrix's, which holds to all orders for one defect in an endless crystal (after Mingo and others, 2010). It's averaged over the defect's orientations, multiplied by the concentration, and added to the phonon's other rates. A rate that is given for a frequency is a weighted mean over the phonons within about 12% of it, each scaled to it as the fourth power (or within about 20% and as the square, for the pure crystal's). So near a sharp resonance it can be far from the rate at that very frequency. Mass and bonds interfere, so their separate parts don't add up to the whole. A resonance here is a frequency at which one scattering channel's phase shift rises through an odd multiple of π/2, where that channel scatters as strongly as it can. It may be sharp or very broad, and is counted only if the shift goes on by at least 0.1π before it falls back. The shifts are found with the crystal's spectrum smoothed over about 0.2% of its highest frequency, so a resonance that needs a sharper feature of that spectrum, such as a flat band's edge, isn't counted. In 200 tests on coarser grids of frequencies and wavevectors, 96% gave the same result within 3%. In the others the lowest resonance moved by up to 60%, or was found on only one grid.", "The pure crystal was relaxed in each method, at 0 K and with no thermal expansion. HSE06's was relaxed in r²SCAN with the hybrid's change in the forces and stress added, as found in a supercell of 64 atoms.", "Its harmonic force constants come from moving each atom by ±0.02 Å, in r²SCAN in a supercell of 216 atoms. HSE06's and PBEsol's are those, plus the method's own difference from r²SCAN in 64 atoms. Each supercell has one k-point, away from Γ, and a cutoff of 420 eV. The dipoles' long-range part has VASP's Born charges in PBEsol, and the electronic permittivity in r²SCAN from our DFT code. It's multiplied by 1.02 in HSE06 and 0.92 in PBEsol, as fitted to their distant force constants.", "Its third- and fourth-order constants were fitted to the forces in small, randomly shaken supercells, in r²SCAN and in PBEsol. HSE06 has no fit of its own. It takes r²SCAN's, with the third order multiplied by 1.02, the ratio of the two methods' cubic forces in one shaken supercell.", "The conductivity is the lattice's alone, with three-phonon, four-phonon and natural isotope scattering, and is a mean over directions unless one is named. Relaxation times were summed over a mesh of 29,791 wavevectors, except in the three lowest branches, which our own script summed over 6,000 distinct ones that crowd towards Γ. There the three- and four-phonon rates are interpolated, with the three-phonon ones near Γ calculated on meshes two and four times as fine. For longer waves than were calculated, both are taken to fall as the square of the frequency. What the full solution of the Boltzmann equation adds to the relaxation times' result was taken from a mesh of 9,261 wavevectors, and the tunnelling between branches was added."], "known_error": "This method missed our pass mark against measurements at 300 K. For 11 impurities that give few free carriers, r²SCAN's added thermal resistivity is typically off by a factor of 1.6, either way, where the mark was 1.5. The worst three are off by 2.5 to 3, and the conductivity itself typically by 22%. Of 21 pairs of their samples that differ clearly, 15 are in the right order. A twelfth impurity gave no result. It's much worse for dopants that give free carriers. For five in Si, 3C-SiC and GaN, the measured added resistivity is typically four times r²SCAN's, and can be far more, probably because the carriers' own scattering is left out. So these values aren't those of a crystal with that many free carriers. The change in the force constants is cut off beyond the nearest atoms, in every method alike. Against r²SCAN's own forces for a frozen sound wave, on ten dopants, that put the bonds' part of the scattering off by about 10% in the middle of the acoustic band, and by a typical factor of 1.5 (2.7 at worst) at the lowest frequencies tested, either way. Against published calculations of 12 defects, r²SCAN's added resistivity is within 40% for nine. For three shallow dopants it's about two to four times smaller than theirs, which we haven't explained."}, "results": {"r²SCAN": {"mean_conductivity_at_300_K_without_free_carriers_W_per_m_K": {"pure": 477, "1e17 per cm³": 473, "1e18 per cm³": 454, "1e19 per cm³": 358, "1e20 per cm³": 150, "1e21 per cm³": 31.7}, "defects_per_cm3_that_lower_it_by": {"a tenth": 2.6e+18, "half": 3.8e+19}, "with_1e20_defects_per_cm3": {"fall_at_300_K_percent": 69, "added_thermal_resistivity_at_300_K_m_K_per_kW": 4.6, "conductivity_at_300_K_with_part_of_the_scattering_W_per_m_K": {"the change of mass alone": 145, "the change of the bonds alone": 270}, "other_conductivities_W_per_m_K": {"at 200 K": {"pure": 921, "with_defects": 176}, "at 400 K": {"pure": 317, "with_defects": 128}, "at 600 K": {"pure": 190, "with_defects": 99.5}, "with boundaries that limit free paths to 20 nm, at 300 K": {"pure": 37.9, "with_defects": 29.5}, "with boundaries that limit free paths to 100 nm, at 300 K": {"pure": 115, "with_defects": 65.3}, "with boundaries that limit free paths to 1000 nm, at 300 K": {"pure": 282, "with_defects": 105}}, "below_which_half_of_the_heat_is_carried_by_relaxation_times_at_300_K": {"frequency_THz": {"pure": 5.7}, "free_path_nm": {"pure": 470}}, "mean_scattering_rates_of_phonons_at_300_K_per_ns": {"2 THz": {"by_the_defects": 14, "by_their_mass_alone": 4.7, "by_their_bonds_alone": 0.1, "in_the_pure_crystal": 1.9}, "3 THz": {"by_the_defects": 560, "by_their_mass_alone": 66, "by_their_bonds_alone": 0.6, "in_the_pure_crystal": 9.2}, "4 THz": {"by_the_defects": 40, "by_their_mass_alone": 860, "by_their_bonds_alone": 2.6, "in_the_pure_crystal": 8.1}, "6 THz": {"by_the_defects": 37, "by_their_mass_alone": 130, "by_their_bonds_alone": 230, "in_the_pure_crystal": 25}, "8 THz": {"by_the_defects": 96, "by_their_mass_alone": 65, "by_their_bonds_alone": 100, "in_the_pure_crystal": 28}, "12 THz": {"by_the_defects": 110, "by_their_mass_alone": 79, "by_their_bonds_alone": 88, "in_the_pure_crystal": 100}}}, "lowest_resonance": {"frequency_THz": 2.7}, "the_guest's_neighbours": [{"to": "4 Si", "distance_Å": 2.23, "stretching_constant_eV_per_Å2": 15.5}], "C's_neighbours_in_the_pure_crystal": [{"to": "4 Si", "distance_Å": 1.89, "stretching_constant_eV_per_Å2": 10.0}], "principal_stiffnesses_against_moving_that_atom_alone_eV_per_Å2": {"Pt": [23.7, 23.7, 23.7], "C in the pure crystal": [25.4, 25.4, 25.4]}}, "HSE06": {"mean_conductivity_at_300_K_without_free_carriers_W_per_m_K": {"pure": 517, "1e17 per cm³": 513, "1e18 per cm³": 490, "1e19 per cm³": 387, "1e20 per cm³": 158, "1e21 per cm³": 32.8}, "defects_per_cm3_that_lower_it_by": {"a tenth": 2.5e+18, "half": 3.8e+19}, "with_1e20_defects_per_cm3": {"fall_at_300_K_percent": 69, "added_thermal_resistivity_at_300_K_m_K_per_kW": 4.4, "conductivity_at_300_K_with_part_of_the_scattering_W_per_m_K": {"the change of mass alone": 151, "the change of the bonds alone": 270}, "other_conductivities_W_per_m_K": {"at 200 K": {"pure": 986, "with_defects": 184}, "at 400 K": {"pure": 344, "with_defects": 137}, "at 600 K": {"pure": 207, "with_defects": 106}, "with boundaries that limit free paths to 20 nm, at 300 K": {"pure": 39.1, "with_defects": 30.3}, "with boundaries that limit free paths to 100 nm, at 300 K": {"pure": 121, "with_defects": 67.8}, "with boundaries that limit free paths to 1000 nm, at 300 K": {"pure": 305, "with_defects": 113}}, "below_which_half_of_the_heat_is_carried_by_relaxation_times_at_300_K": {"frequency_THz": {"pure": 5.8}, "free_path_nm": {"pure": 510}}, "mean_scattering_rates_of_phonons_at_300_K_per_ns": {"2 THz": {"by_the_defects": 25, "by_their_mass_alone": 4.7, "by_their_bonds_alone": 0.13, "in_the_pure_crystal": 1.9}, "3 THz": {"by_the_defects": 110, "by_their_mass_alone": 65, "by_their_bonds_alone": 0.76, "in_the_pure_crystal": 8.5}, "4 THz": {"by_the_defects": 27, "by_their_mass_alone": 840, "by_their_bonds_alone": 4.0, "in_the_pure_crystal": 7.4}, "6 THz": {"by_the_defects": 35, "by_their_mass_alone": 130, "by_their_bonds_alone": 200, "in_the_pure_crystal": 22}, "8 THz": {"by_the_defects": 100, "by_their_mass_alone": 66, "by_their_bonds_alone": 100, "in_the_pure_crystal": 28}, "12 THz": {"by_the_defects": 120, "by_their_mass_alone": 78, "by_their_bonds_alone": 91, "in_the_pure_crystal": 91}}}, "lowest_resonance": {"frequency_THz": 2.5}, "the_guest's_neighbours": [{"to": "4 Si", "distance_Å": 2.23, "stretching_constant_eV_per_Å2": 16.1}], "C's_neighbours_in_the_pure_crystal": [{"to": "4 Si", "distance_Å": 1.88, "stretching_constant_eV_per_Å2": 10.5}], "principal_stiffnesses_against_moving_that_atom_alone_eV_per_Å2": {"Pt": [22.9, 22.9, 22.9], "C in the pure crystal": [26.1, 26.1, 26.1]}}, "PBEsol": {"mean_conductivity_at_300_K_without_free_carriers_W_per_m_K": {"pure": 463, "1e17 per cm³": 459, "1e18 per cm³": 441, "1e19 per cm³": 352, "1e20 per cm³": 147, "1e21 per cm³": 31.0}, "defects_per_cm3_that_lower_it_by": {"a tenth": 2.8e+18, "half": 4e+19}, "with_1e20_defects_per_cm3": {"fall_at_300_K_percent": 68, "added_thermal_resistivity_at_300_K_m_K_per_kW": 4.6, "conductivity_at_300_K_with_part_of_the_scattering_W_per_m_K": {"the change of mass alone": 139, "the change of the bonds alone": 246}, "other_conductivities_W_per_m_K": {"at 200 K": {"pure": 892, "with_defects": 174}, "at 400 K": {"pure": 306, "with_defects": 126}, "at 600 K": {"pure": 182, "with_defects": 97.1}, "with boundaries that limit free paths to 20 nm, at 300 K": {"pure": 37.5, "with_defects": 29.1}, "with boundaries that limit free paths to 100 nm, at 300 K": {"pure": 113, "with_defects": 64.5}, "with boundaries that limit free paths to 1000 nm, at 300 K": {"pure": 279, "with_defects": 106}}, "below_which_half_of_the_heat_is_carried_by_relaxation_times_at_300_K": {"frequency_THz": {"pure": 5.5}, "free_path_nm": {"pure": 510}}, "mean_scattering_rates_of_phonons_at_300_K_per_ns": {"2 THz": {"by_the_defects": 34, "by_their_mass_alone": 5.7, "by_their_bonds_alone": 0.14, "in_the_pure_crystal": 2.6}, "3 THz": {"by_the_defects": 91, "by_their_mass_alone": 96, "by_their_bonds_alone": 0.86, "in_the_pure_crystal": 8.7}, "4 THz": {"by_the_defects": 27, "by_their_mass_alone": 820, "by_their_bonds_alone": 4.6, "in_the_pure_crystal": 7.2}, "6 THz": {"by_the_defects": 38, "by_their_mass_alone": 110, "by_their_bonds_alone": 150, "in_the_pure_crystal": 25}, "8 THz": {"by_the_defects": 110, "by_their_mass_alone": 65, "by_their_bonds_alone": 110, "in_the_pure_crystal": 32}, "12 THz": {"by_the_defects": 120, "by_their_mass_alone": 95, "by_their_bonds_alone": 82, "in_the_pure_crystal": 100}}}, "lowest_resonance": {"frequency_THz": 2.5}, "the_guest's_neighbours": [{"to": "4 Si", "distance_Å": 2.23, "stretching_constant_eV_per_Å2": 15.5}], "C's_neighbours_in_the_pure_crystal": [{"to": "4 Si", "distance_Å": 1.89, "stretching_constant_eV_per_Å2": 10.1}], "principal_stiffnesses_against_moving_that_atom_alone_eV_per_Å2": {"Pt": [22.2, 22.2, 22.2], "C in the pure crystal": [24.3, 24.3, 24.3]}}}, "agreement": "At 300 K, 1e20 of these defects per cm³ lower the mean conductivity by 69% in r²SCAN, 69% in HSE06 and 68% in PBEsol. So the methods agree closely on the added resistivity, whose largest value is 1.06 times the smallest. Beside that of the C that it replaces, the guest's mean stiffness is 7% lower in r²SCAN, 12% lower in HSE06 and 8% lower in PBEsol. In every method the change of mass alone scatters more than that of the bonds. The lowest resonance is at 2.7 THz in r²SCAN, 2.5 THz in HSE06 and 2.5 THz in PBEsol.", "structure": {"host": {"cell_in_Å": {"r²SCAN": {"a": 4.354}, "HSE06": {"a": 4.344}, "PBEsol": {"a": 4.358}}, "sites_in_r²SCAN": [["Si", "4a", 0.0, 0.0, 0.0], ["C", "4c", 0.25, 0.25, 0.25]], "starting_structure": "a measured one from the Crystallography Open Database"}, "the_guest's_place_in_r²SCAN_as_fractions_of_the_cell": [0.249, 0.249, 0.251], "nearby_atoms_in_r²SCAN_in_Å_from_the_guest_with_x_along_a_and_y_in_the_plane_of_a_and_b": [["Pt", 0.0, 0.0, 0.0], ["Si", -1.29, -1.29, -1.3], ["Si", 1.3, -1.29, 1.29], ["Si", -1.29, 1.3, 1.29], ["Si", 1.29, 1.29, -1.29], ["C", -2.21, -2.21, 0.0], ["C", 0.0, -2.21, 2.21], ["C", -2.21, 0.0, 2.21], ["C", 2.22, 2.22, 0.0], ["C", -2.21, 0.01, -2.22], ["C", 0.0, 2.22, -2.22], ["C", 2.22, 0.01, 2.21], ["C", 2.22, -2.21, -0.01], ["C", 0.01, -2.21, -2.22], ["C", 2.22, 0.0, -2.22], ["C", -2.21, 2.22, -0.01], ["C", 0.01, 2.22, 2.21]]}, "notes": {"on all the methods": ["These values are for this defect alone, spread at random, with no clusters or precipitates. The higher concentrations may be far more than the crystal can dissolve.", "A charged defect comes with free carriers or with other defects that balance its charge, and their own scattering is left out, as is any heat that carriers conduct. For a shallow dopant, the free carriers can scatter more than the dopant does.", "The charge's pull on the ions is included only within the supercell. In 16 tests in r²SCAN, carrying it on to 11 Å by Coulomb's law typically raised the added resistivity by about 10% (from −4 to +21%), so it's probably a little low here, unless other charges screen that pull. The rates at the lowest frequencies typically rose by half, and at most nearly threefold, while some others fell. In 56 more tests it moved the lowest resonance by over 10% in about a tenth, and at most by a factor of two.", "Spin–orbit coupling is left out.", "In r²SCAN, the added resistivity at 1e20 per cm³ changes by 7.5% without the finest mesh of wavevectors, by relaxation times, and by 3.4% if the second neighbours' own force constants come from the strain alone.", "In the small supercell, one k-point leaves a force of up to 0.20 eV/Å in r²SCAN on the structure that was relaxed with several. So the defect feels its periodic images strongly there, and the other methods' differences from r²SCAN are less sure.", "The pure crystal's own force constants and scattering rates were calculated once beforehand, in 93 core-hours, which the runs below leave out.", "VASP prints its BRMIX warning once in a charged cell's first, rough run, since that starts from neutral atoms' density. That one is harmless."]}, "run_times": ["r²SCAN relaxation in VASP, 2 runs (64 to 216 atoms): 208 to 418 s each on 32 vCPUs (AMD EPYC, Intel Xeon).", "r²SCAN relaxation in VASP (64 atoms): 42 s on 16 vCPUs (Intel Xeon).", "r²SCAN force constants in VASP (64 atoms): 324 s on 16 vCPUs (AMD EPYC).", "the change in the force constants, and the supercell's stability, 4 runs: 1 to 2 s each on 4 vCPUs (AMD EPYC).", "r²SCAN force constants in VASP, 3 runs (216 atoms): 1,011 to 2,225 s each on 32 vCPUs (AMD EPYC).", "the T-matrix, and the Boltzmann equation in phono3py, 3 runs: 299 to 464 s each on 16 vCPUs (AMD EPYC, Intel Xeon).", "the scattering's phase shifts, for any resonances, 3 runs: 107 to 113 s each on 16 vCPUs (AMD EPYC).", "HSE06 relaxation in VASP (64 atoms): 135 s on 16 vCPUs (Intel Xeon).", "HSE06 force constants in VASP (64 atoms): 355 s on 16 vCPUs (Intel Xeon).", "PBEsol relaxation in VASP (64 atoms): 67 s on 16 vCPUs (AMD EPYC).", "PBEsol force constants in VASP (64 atoms): 121 s on 16 vCPUs (Intel Xeon)."]}